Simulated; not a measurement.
{"series": "β-Hydride elimination from NEtMe in M(NEtMe)(OMe)3, in the gas", "what_changes": "the central atom, M", "about": "These values are gathered from the members' own records, and the series may have further members that aren't given here. A pair of members is compared in the methods that have both. The methods disagree on it if two put it in opposite orders, each by more than any stated margin, and it's otherwise too close to tell if one is within that margin. Signs are counted likewise. A percentage is null where the mean size is within the margin. Agreement between methods doesn't show that they're right.", "quantities": [{"quantity": "the reaction's enthalpy at 298 K, in kJ/mol", "methods_and_checks": ["Single points, in Gaussian bases, on PBE0-D3(BJ) structures, with shared vibrational and spin–orbit terms. CCSD(T) is in a triple-zeta basis, with MP2's correction to quadruple zeta. A member may never have been made. The check that follows covers only the members that are marked as within it. On 16 measured enthalpies of reductive elimination (of H2, CH4, SiH4 or a halogen, mostly from groups 13 and 14), ωB97M-V is off by a mean of 11 kJ/mol (3.7%), and passes the marks that were set beforehand."], "members": [{"member": "Ti(NEtMe)(OMe)3", "ωB97M-V": 158.9, "PBE0-D3(BJ)": 174.8, "r²SCAN-D4": 174.4, "ωB97M(2)": 168.0, "CCSD(T)": 170.9}, {"member": "Zr(NEtMe)(OMe)3", "ωB97M-V": 167.2, "PBE0-D3(BJ)": 178.0, "r²SCAN-D4": 173.4, "ωB97M(2)": 171.1, "CCSD(T)": 172.1}, {"member": "Hf(NEtMe)(OMe)3", "ωB97M-V": 164.3, "PBE0-D3(BJ)": 173.2, "r²SCAN-D4": 169.4, "ωB97M(2)": 169.3, "CCSD(T)": 170.5}, {"member": "Si(NEtMe)(OMe)3", "ωB97M-V": 150.5, "PBE0-D3(BJ)": 154.0, "r²SCAN-D4": 146.9, "ωB97M(2)": 147.7, "CCSD(T)": 147.1}], "agreement": {"margin": 4.0, "all methods": {"on_each_member's_sign": {"agree": 4, "disagree": 0}, "on_each_pair's_order": {"agree": 3, "disagree": 1, "too_close_to_tell": 2}}, "PBE0-D3(BJ) against ωB97M-V": {"on_each_member's_sign": {"agree": 4, "disagree": 0}, "on_each_pair's_order": {"agree": 3, "disagree": 0, "too_close_to_tell": 3}, "mean_difference": 9.77, "mean_absolute_difference_as_percent_of_the_mean_size": 6.1, "mean_absolute_difference_in_changes_between_members_as_percent_of_their_mean_size": 70.5}, "r²SCAN-D4 against ωB97M-V": {"on_each_member's_sign": {"agree": 4, "disagree": 0}, "on_each_pair's_order": {"agree": 3, "disagree": 1, "too_close_to_tell": 2}, "mean_difference": 5.8, "mean_absolute_difference_as_percent_of_the_mean_size": 4.7, "mean_absolute_difference_in_changes_between_members_as_percent_of_their_mean_size": 105.2}, "ωB97M(2) against ωB97M-V": {"on_each_member's_sign": {"agree": 4, "disagree": 0}, "on_each_pair's_order": {"agree": 3, "disagree": 0, "too_close_to_tell": 3}, "mean_difference": 3.8, "mean_absolute_difference_as_percent_of_the_mean_size": 3.2, "mean_absolute_difference_in_changes_between_members_as_percent_of_their_mean_size": 66.3}, "CCSD(T) against ωB97M-V": {"on_each_member's_sign": {"agree": 4, "disagree": 0}, "on_each_pair's_order": {"agree": 3, "disagree": 0, "too_close_to_tell": 3}, "mean_difference": 4.92, "mean_absolute_difference_as_percent_of_the_mean_size": 4.1, "mean_absolute_difference_in_changes_between_members_as_percent_of_their_mean_size": 85.6}}}, {"quantity": "the saddle point's enthalpy over the separate reactants at 298 K, in kJ/mol", "methods_and_checks": ["Single points, in Gaussian bases, on PBE0-D3(BJ) structures, with shared vibrational and spin–orbit terms. CCSD(T) is in a triple-zeta basis, with MP2's correction to quadruple zeta. A member may never have been made. The check that follows covers only the members that are marked as within it. A check on 9 measured activation energies (of β-hydride elimination from alkyls of B, Al and Ga, and of the decay of SiH4, Si2H6 and GeH4) missed its marks, as only 5 gave a saddle in PBE0. With ωB97M-V added for such saddles, 9 of the same cases give one, and ωB97M-V is off by a mean of 10 kJ/mol (6.3%), and most on Si2H6, whose saddle lies under its products. Its changes between like molecules are 83% off, and too few are clear for a verdict."], "members": [{"member": "Ti(NEtMe)(OMe)3", "ωB97M-V": 170.4, "PBE0-D3(BJ)": 181.0, "r²SCAN-D4": 172.8, "ωB97M(2)": 175.1, "CCSD(T)": 175.0}, {"member": "Zr(NEtMe)(OMe)3", "note": "In enthalpy the saddle lies below the separate products, so parting those takes more than this barrier.", "ωB97M-V": 155.6, "PBE0-D3(BJ)": 163.7, "r²SCAN-D4": 151.2, "ωB97M(2)": 159.9, "CCSD(T)": 159.7}, {"member": "Hf(NEtMe)(OMe)3", "note": "In enthalpy the saddle lies below the separate products, so parting those takes more than this barrier.", "ωB97M-V": 162.0, "PBE0-D3(BJ)": 167.7, "r²SCAN-D4": 156.8, "ωB97M(2)": 164.8, "CCSD(T)": 167.6}, {"member": "Si(NEtMe)(OMe)3", "ωB97M-V": 303.2, "PBE0-D3(BJ)": 295.2, "r²SCAN-D4": 283.6, "ωB97M(2)": 306.0, "CCSD(T)": 309.0}], "agreement": {"margin": 4.0, "all methods": {"on_each_member's_sign": {"agree": 4, "disagree": 0}, "on_each_pair's_order": {"agree": 5, "disagree": 0, "too_close_to_tell": 1}}, "PBE0-D3(BJ) against ωB97M-V": {"on_each_member's_sign": {"agree": 4, "disagree": 0}, "on_each_pair's_order": {"agree": 5, "disagree": 0, "too_close_to_tell": 1}, "mean_difference": 4.1, "mean_absolute_difference_as_percent_of_the_mean_size": 4.1, "mean_absolute_difference_in_changes_between_members_as_percent_of_their_mean_size": 12.9}, "r²SCAN-D4 against ωB97M-V": {"on_each_member's_sign": {"agree": 4, "disagree": 0}, "on_each_pair's_order": {"agree": 6, "disagree": 0}, "mean_difference": -6.7, "mean_absolute_difference_as_percent_of_the_mean_size": 4.0, "mean_absolute_difference_in_changes_between_members_as_percent_of_their_mean_size": 14.8}, "ωB97M(2) against ωB97M-V": {"on_each_member's_sign": {"agree": 4, "disagree": 0}, "on_each_pair's_order": {"agree": 6, "disagree": 0}, "mean_difference": 3.65, "mean_absolute_difference_as_percent_of_the_mean_size": 1.8, "mean_absolute_difference_in_changes_between_members_as_percent_of_their_mean_size": 1.6}, "CCSD(T) against ωB97M-V": {"on_each_member's_sign": {"agree": 4, "disagree": 0}, "on_each_pair's_order": {"agree": 6, "disagree": 0}, "mean_difference": 5.02, "mean_absolute_difference_as_percent_of_the_mean_size": 2.5, "mean_absolute_difference_in_changes_between_members_as_percent_of_their_mean_size": 1.4}}}]}